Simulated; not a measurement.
{"formula": "Ti2Ta4W3", "space_group": "P-3m1", "property": "magnetic ground state among collinear orders", "method": {"name": "r²SCAN", "program": "dft", "known_error": "On metals with no moment on V to Ni or in an f shell in our tests, it told rightly whether a magnet has a net moment or is an antiferromagnet in 4 of 7, gave moments to 7 of 18 that have no magnetic order, and made weak magnets' moments several times too large. Its competing phases and elements may have used any of our builds. Put on one zero, their energies agreed within 0.13 meV per atom in nine of ten, but about one magnetic run in fifty ended in another state."}, "notes": ["The moments are spins alone, and a site's is that within a sphere whose radius is about 0.4 of its atom's shortest bond.", "A label such as Ta1 counts that element's sites, in the structure's order.", "The values with spin–orbit coupling rest on a further run, with no atom moved and the spins started along c. All the others leave it out."], "caution": "Some of these results are doubtful; see the notes after them.", "values": {"magnetic_order": "antiferromagnetic", "kind_of_order_is_decided_in_this_method": true, "net_moment_μB_per_formula_unit": 0.0, "site_moments_μB": {"Ti": [0.57, -0.57], "Ta1": [0.14, -0.14], "Ta2": [0.08, -0.08], "W2": [0.09, -0.09]}, "with_spin_orbit": {"sizes_of_spin_moments_μB": {"Ti": 0.58}}, "without_it_on_the_same_k_points": {"sizes_of_spin_moments_μB": {"Ti": 0.57}}, "list_of_orders": [{"order": "the ground state's order (spins opposed in none of the Ti–Ti pairs at 4.58 Å, all at 4.68 Å and all at 5.24 Å)", "energy_meV_per_magnetic_atom": -8.9}, {"order": "spins opposed in none of the Ti–Ti pairs at 4.58 Å, all at 4.68 Å and none at 5.24 Å", "energy_meV_per_magnetic_atom": -3.2}, {"order": "parallel spins (0.4 μB on Ti)", "energy_meV_per_magnetic_atom": 0}, {"order": "no moments", "energy_meV_per_magnetic_atom": 0.9}]}, "structure": {"cell": {"a": 4.554, "c": 8.475}, "sites": [["Ti", "2d", "1/3", "2/3", 0.2291], ["Ta", "2c", 0, 0, 0.3323], ["Ta", "2d", "1/3", "2/3", 0.8891], ["W", "1a", 0, 0, 0], ["W", "2d", "1/3", "2/3", 0.5564]], "relaxed_in": "r²SCAN", "starting_structure": "a calculated one from the Alexandria database"}, "ground_state": {"method": "r²SCAN", "program": "dft", "energy_above_hull_meV_per_atom": 47}, "notes_on_the_results": {"notes": ["By their coarse meshes of k-points, the list's energies can be several meV off.", "Spins are parallel out to 4.55 Å, and opposed in all of the Ti–Ti pairs at 4.69 Å and in all at 5.29 Å. The spins form alternating (001) layers, 3.9 to 4.6 Å apart. DFT often gives a metal weak moments that the real one lacks, so this one's may not be real.", "This is the lowest state found from nine collinear starts. The list's distances and energies, per Ti, are from rougher runs with fewer k-points, on the structure relaxed from parallel spins. With the two compared states relaxed and with the full k-points, this state lies 7.6 meV per Ti below parallel spins. The list leaves out further states, from +1.0 up."]}}